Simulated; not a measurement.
{"formula": "Na2YF6", "space_group": "P-62m", "property": "plasma frequency and Fermi velocity", "method": {"name": "r²SCAN", "program": "The DFT code and BoltzTraP2 26.3.1", "known_error": "In our tests on 28 metals, its plasma frequencies missed the measured ones by 13% in the median and were mostly too high, most of all in the magnets Fe and FeSn, at 1.7 and 2.6 times the measured."}, "notes": ["BoltzTraP2 interpolated the bands from 420 irreducible k-points. The sums over the Fermi surface are at 300 K, without spin–orbit coupling. The plasma frequency is Drude's, unscreened. All electrons are taken to have one mean free path λ, which isn't calculated. Correlations that make electrons heavier are left out.", "These are the figures of the magnetic order that is given, and can change much with that order.", "The remaining notes are on the crystal's structure and ground state.", "r²SCAN can give a metal moments that are too large, or that the real one lacks, and can choose the wrong order."], "caution": "The crystal's structure or ground state is in some doubt; see the notes after the results.", "values": {"plasma_frequency_eV": 0.85, "rms_fermi_velocity_1e5_m_per_s": 0.61, "resistivity_times_mean_free_path_1e-16_ohm_m2": 45.4, "lowest_plasma_frequency_eV": 0.56, "highest_plasma_frequency_eV": 1.24, "resistivity_times_mean_free_path_along_best_axis_1e-16_ohm_m2": 24.0, "resistivity_times_mean_free_path_along_worst_axis_1e-16_ohm_m2": 82.2, "spin_polarisation_of_current_percent": -100}, "structure": {"cell": {"a": 5.972, "c": 3.531}, "sites": [["Na", "2c", "1/3", "2/3", 0], ["Y", "1b", 0, 0, 0.5], ["F", "3f", 0.2508, 0, 0], ["F", "3g", 0.6223, 0, 0.5]], "relaxed_in": "r²SCAN", "starting_structure": "a calculated one from the Alexandria database"}, "ground_state": {"method": "r²SCAN", "program": "dft", "energy_above_hull_meV_per_atom": 70, "magnetic_order": "ferromagnetic", "kind_of_order_is_decided_in_this_method": false}, "notes_on_the_results": {"notes": ["The plasma frequency is 0.56 eV in the ab plane and 1.24 along c, with a root mean square of 0.85.", "The resistivity times λ is 82.2 × 10⁻¹⁶ Ω m² in the ab plane and 24.0 along c, with a harmonic mean of 45.4.", "The mean plasma frequency is 0.00 eV for the majority spin and 0.85 eV for the minority spin, which add in squares. In these sums the two spins have 0.00 and 0.91 states per eV and atom. With one relaxation time, the current's spin polarisation is 100%, in favour of the minority spin.", "The remaining notes are on the crystal's structure and ground state.", "The magnetic order is undecided, since the lowest states are too close to rank with confidence.", "The crystal's carriers and moments are those of holes in its anions' p bands. A functional without exact exchange spreads such holes too far, and so can a hybrid on the same symmetric structure. A real crystal would probably trap them, on single anions or in bonds between two, and not be a magnetic metal."]}, "run_times": {"this_property": ["r²SCAN single point with band energies, 5 runs (9 atoms, 1,600 k-points, spin-polarised): from 14 s (bands at 160 k-points) to 33 s (bands at 320 k-points) on 16 vCPUs, summing to 97 s.", "BoltzTraP2, band interpolation and Boltzmann transport, 3 runs (9 atoms, 7 bands): from 5 s (70 irreducible k-points) to 9 s (420 irreducible k-points) on 4 vCPUs (AMD EPYC), summing to 20 s.", "Together these used 27 vCPU-minutes."]}}